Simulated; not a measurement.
{"formula": "Pa2ZnAl3", "space_group": "P6_3/mmc", "property": "electric field gradients and quadrupole couplings", "method": {"name": "r²SCAN", "program": "dft", "known_error": "In our tests on 74 crystals, none a known magnet or with a U, 83 quadrupole couplings lay typically 10% from the measured ones, but small ones can be far off, and in four salts with nearly degenerate d orbitals Fe's Mössbauer splittings were mostly 1.6 to 3 times too large."}, "notes": ["The gradients are for atoms at rest. Vzz is the tensor's principal value of largest size. A coupling is the size of eQVzz/h, for the isotope's tabulated quadrupole moment Q (Stone, IAEA, INDC(NDS)-0833, 2021).", "Spin–orbit coupling is left out, which can move the gradients at and beside Pa. In our tests it moved some heavy elements' by next to nothing, and Bi's in Bi₂Se₃ by over half.", "The gradients are those of the magnetic state, whose order, uneven filling of the orbitals or slight distortion can give a site a gradient or an asymmetry that the structure's symmetry forbids. Where it makes a site's atoms differ, the largest is given. An NQR line leaves out the hyperfine field of that order, which would split it.", "The remaining notes are on the crystal's structure and ground state.", "Few compounds of Pa have been made, so a missing competing phase is likelier than usual.", "A partly filled 5f shell has several states in r²SCAN, and a calculation can end in one that is up to 0.1 eV per atom above the lowest, with another gap and another ranking of the magnetic orders. In our tests, r²SCAN's volumes for metals with moments on uranium, plutonium or americium ran from 6% too small to 15% too large.", "The ground state's moments on protactinium are the spins alone, without the orbital moments that spin–orbit coupling brings. The real moments on protactinium, and their order, may be quite different, and in many such metals they vanish.", "DFT can miss strong correlation in the 5f bands of protactinium, so the real states at the Fermi level may be quite different."], "caution": "Some of these results are doubtful; see the notes after them.", "values": {"sites": {"Pa": {"Vzz_1e21_V_per_m2": null}, "Zn": {"Vzz_1e21_V_per_m2": 1.76, "asymmetry": 0.0, "isotope": "67Zn", "quadrupole_coupling_size_MHz": 5.19, "highest_NQR_line_MHz": 1.56}, "Al": {"Vzz_1e21_V_per_m2": 1.9, "asymmetry": 0.25, "Vzz_axis": "at right angles to c", "isotope": "27Al", "quadrupole_coupling_size_MHz": 6.74, "highest_NQR_line_MHz": 2.0}}}, "structure": {"cell": {"a": 5.605, "c": 8.518}, "sites": [["Pa", "4f", "1/3", "2/3", 0.0893], ["Zn", "2a", 0, 0, 0], ["Al", "6h", 0.828, 0.656, 0.25]], "relaxed_in": "r²SCAN", "starting_structure": "a calculated one from the Open Quantum Materials Database"}, "ground_state": {"method": "r²SCAN", "program": "dft", "energy_above_hull_meV_per_atom": 0, "magnetic_order": "ferromagnetic", "kind_of_order_is_decided_in_this_method": false}, "notes_on_the_results": {"notes": ["In 10²¹ V/m², Vzz comes out as +35.3 (asymmetry 0.00) at Pa. That isn't given as a value, since the f shell may be partly filled, and this calculation can't be relied on for which of its orbitals are filled.", "By Löwdin's projections, Al's p orbital along the axis of Vzz holds 0.67 electrons, and the two across it 0.77 each on average. These counts move charge from anions to cations, so they compare only between sites with like neighbours, and to about 0.03 electron. In our tests an imbalance of under 0.2 electron followed the gradient poorly.", "At Zn, a coarser mesh of k-points may change the gradient by up to a quarter, or by 0.04 × 10²¹ V/m² where it is small.", "The remaining notes are on the crystal's structure and ground state.", "The magnetic order is undecided, since the lowest states are too close to rank with confidence. DFT often gives a metal weak moments that the real one lacks, so this one's may not be real."]}, "run_times": {"this_property": ["r²SCAN single point with electric field gradients, 2 runs (12 atoms, spin-polarised): 38 s (486 k-points) and 79 s (1,152 k-points) on 16 vCPUs (Intel Xeon).", "r²SCAN single point (12 atoms, 600 k-points, spin-polarised): 50 s on 16 vCPUs (Intel Xeon).", "Together these used 45 vCPU-minutes."]}}